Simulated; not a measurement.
{"formula": "CeAuAl", "space_group": "Pnma", "property": "phonon-limited electrical resistivity", "method": {"name": "An attempt at harmonic phonons and their coupling to the electrons by linear response in r²SCAN, without spin–orbit coupling, and then at the Boltzmann equation, whose result our own script scales to the converged plasma energy", "program": "dft", "known_error": "In our tests it gave 0.35 to 1.6 times the measured resistivities of 37 compounds, and typically 0.85 times, but no crystal in those tests has f electrons among its bands."}, "notes": ["The remaining notes are on the crystal's structure and ground state.", "r²SCAN leaves the 4f electron of trivalent Ce at the Fermi level, which can make an insulator a metal. A partly filled 4f shell has several states in r²SCAN, and a calculation can end in one that is up to 0.1 eV per atom above the lowest.", "r²SCAN can give a metal moments that are too large, or that the real one lacks, and can choose the wrong order."], "caution": "Some of these results are doubtful; see the notes after them.", "structure": {"cell": {"a": 7.574, "b": 4.596, "c": 7.733}, "sites": [["Ce", "4c", 0.0099, 0.25, 0.1954], ["Au", "4c", 0.2978, 0.25, 0.9084], ["Al", "4c", 0.172, 0.25, 0.5815]], "relaxed_in": "r²SCAN", "starting_structure": "a calculated one from the Materials Project"}, "values": {"resistivity_300K_microohm_cm": null}, "ground_state": {"method": "r²SCAN", "program": "dft", "energy_above_hull_meV_per_atom": 0, "magnetic_order": "ferromagnetic", "kind_of_order_is_decided_in_this_method": false}, "notes_on_the_results": {"notes": ["No value is given. The ground state has moments, which a run in PBEsol didn't keep, and this calculation is of the crystal without them.", "It is a semimetal or a poor metal, with a plasma energy of 1.1 eV in r²SCAN, whose few carriers depend too much on the functional and the mesh. The run's numbers follow all the same. They may be far off.", "The DFT code relaxed the crystal again in r²SCAN, where its volume is 3.1% smaller. Linear response gave its harmonic phonons and their coupling to the electrons, on a mesh that stands for a supercell 12 Å wide. The electrons' smearing of 0.4 eV, with which the phonons were calculated, can hide a weak charge-density wave. For the sums over the Fermi surface, the phonons and their coupling were interpolated onto a much denser mesh.", "By the Boltzmann equation, phonons give a perfect crystal 110 μΩ cm at 300 K, as the inverse of its mean conductivity. It is 99.2 along a, 106 along b and 130 along c.", "Carriers, in r²SCAN: a plasma energy of 1.09 eV, 0.96 states per eV per atom at the Fermi level, and a root mean square speed of 0.10 × 10⁶ m/s. The plasma energy is a root mean square over directions. It is 1.24 along a, 0.961 along b and 1.07 along c.", "Scattering: λ = 0.09, and λ_tr = 0.10 with each collision counted by how much it turns the current. Half of λ_tr comes from phonons under 10.1 meV. The lifetime, by Drude's formula, is 37.1 fs.", "In μΩ cm, the resistivity is 1207 λ_tr over the square of the plasma energy in eV, times 0.98 for how fully 300 K excites the phonons, and times 1.12 for the rest: the current favours the states that scatter least, and the bands change within kT of the Fermi level. With only the temperature and the phonons' excitation changed, as in Ziman's formula, it rises by 0.350% per K at 300 K, and falls to 21.8 μΩ cm at 77 K, where that formula errs high. Half of the resistivity at 77 K comes from phonons under 9.0 meV.", "The mean free path, weighted by the current, is 4.83 nm. A square wire 8 nm wide along a, the best of three directions at right angles, would have 136 μΩ cm, if its walls scatter every electron diffusely. Wires in other directions may differ: in our two tests on cubic metals, they gave up to 7% more in NiAl, and about twice as much in ReO₃.", "By Drude's formula, the resistivity is scaled from the plasma energy on the Fermi surface's mesh to the converged one. The mean free path isn't scaled, and its change with the mesh isn't given. With an eighth of the points on the mesh for the Fermi surface, the resistivity comes out within 1%, and the wire's differs by 1%. The density of states on the mesh for the Fermi surface is 7% below the converged one, so λ is probably about as much too low. The figure that is given for the states at the Fermi level is the converged one, and not the mesh's. The phonons' own mesh wasn't refined. At q = (0, 0, 0.5), q = (0, 0.5, 0.5), q = (0.5, 0, 0.5) and q = (0.5, 0.5, 0.5) in the reciprocal axes of the cell that is given, where a distortion would double the primitive cell, the phonons are merely interpolated, so an instability there could be missed.", "r²SCAN treats the f electrons of Ce as ordinary band electrons, which is wrong where they are nearly localised. Their repulsion, which is left out, makes them heavier and scatters the carriers, so the real resistivity may be several times higher. Spin–orbit coupling is left out, which may matter with Ce and Au.", "The remaining notes are on the crystal's structure and ground state.", "Learned potentials relaxed some other structures of this formula and put them higher, and DFT didn't calculate them, so one may still be lower.", "The magnetic order is undecided, since the lowest states are too close to rank with confidence."]}, "run_times": {"this_property": ["r²SCAN single point (12 atoms, 45 k-points): 12 s on 4 vCPUs (Intel Xeon).", "r²SCAN single point (12 atoms, 350 k-points): 18 s on 16 vCPUs (Intel Xeon).", "r²SCAN relaxation (12 atoms, 144 k-points, 5 steps): 20 s on 16 vCPUs (Intel Xeon).", "r²SCAN DFPT electron–phonon coupling with its ground state, Boltzmann resistivity and Eliashberg equations (12 atoms, 216 k-points, 8-point q-mesh, 4,096-point fine k- and q-mesh): 4.6 h on 60 vCPUs (Intel Xeon).", "Together these used 278 vCPU-hours."]}}